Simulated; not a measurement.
{"formula": "CaBi", "space_group": "C2/m", "property": "plasma frequency and Fermi velocity", "method": {"name": "r²SCAN+rVV10", "program": "The DFT code and BoltzTraP2 26.3.1", "known_error": "In our tests on 28 metals, its plasma frequencies missed the measured ones by 13% in the median and were mostly too high, most of all in the magnets Fe and FeSn, at 1.7 and 2.6 times the measured."}, "notes": ["BoltzTraP2 interpolated the bands from 1206 irreducible k-points. The sums over the Fermi surface are at 300 K, without spin–orbit coupling. The plasma frequency is Drude's, unscreened. All electrons are taken to have one mean free path λ, which isn't calculated. Correlations that make electrons heavier are left out."], "caution": "The crystal's structure or ground state is in some doubt; see the notes after the results.", "structure": {"cell": {"a": 12.18, "b": 4.484, "c": 4.809, "beta": 106.26}, "sites": [["Ca", "4i", 0.1227, 0, 0.2918], ["Bi", "4i", 0.388, 0, 0.2346]], "relaxed_in": "r²SCAN+rVV10", "starting_structure": "a calculated one from the Alexandria database"}, "values": {"plasma_frequency_eV": 2.56, "rms_fermi_velocity_1e5_m_per_s": 6.46, "resistivity_times_mean_free_path_1e-16_ohm_m2": 51.9, "lowest_plasma_frequency_eV": 1.41, "highest_plasma_frequency_eV": 3.45, "resistivity_times_mean_free_path_along_best_axis_1e-16_ohm_m2": 30.7, "resistivity_times_mean_free_path_along_worst_axis_1e-16_ohm_m2": 121}, "ground_state": {"method": "r²SCAN+rVV10", "program": "dft", "energy_above_hull_meV_per_atom": 62, "magnetic_order": "none"}, "notes_on_the_results": {"notes": ["The plasma frequency is 3.45 eV at 27° from [101], 2.42 along b and 1.41 at 21° from [10−1], with a root mean square of 2.56. On their own k-mesh, these sums have 0.19 states per eV and atom at the Fermi level.", "The resistivity times λ is 30.7 × 10⁻¹⁶ Ω m² at 27° from [101], 58.8 along b and 121 at 21° from [10−1], with a harmonic mean of 51.9.", "The remaining notes are on the crystal's structure and ground state.", "Another structure of this formula, one built by analogy with a form of CaAs, in space group P6_3/mmc, lies 61 meV per atom below the crystal."]}, "run_times": {"this_property": ["r²SCAN+rVV10 single point with band energies (4 atoms, 360 k-points, bands at 165 k-points): 25 s on 4 vCPUs (Intel Xeon).", "r²SCAN+rVV10 single point with band energies, 4 runs (4 atoms, 360 k-points): from 6 s (bands at 440 k-points) to 10 s (bands at 320 k-points) on 16 vCPUs (Intel Xeon), summing to 33 s.", "BoltzTraP2, band interpolation and Boltzmann transport, 3 runs (4 atoms, 2 bands): from 3 s (165 irreducible k-points) to 6 s (1,206 irreducible k-points) on 4 vCPUs (AMD EPYC), summing to 12 s.", "Together these used 11 vCPU-minutes."]}}